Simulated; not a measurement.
{"formula": "TaMnFeSi", "space_group": "F-43m", "property": "band gap", "method": {"name": "HSE06, without phonons or spin–orbit coupling, but for the values that name the coupling", "program": "dft", "known_error": "In our tests on eight compounds of Cr, Fe, Co or Ni without moments, HSE06's gap was always wider than the measured one, by 0.5 to 2.3 eV, about as much as it lay above plain r²SCAN's."}, "notes": ["The change that spin–orbit coupling makes to the gap is from HSE06 made self-consistent with it.", "The remaining notes are on the crystal's structure and ground state.", "r²SCAN puts the magnetic metals Cr, Fe and Co too low in energy beside many of their compounds, so one that has been made can seem unstable, most of all where that element is among its competing phases."], "structure": {"cell": {"a": 5.794}, "sites": [["Ta", "4a", 0, 0, 0], ["Mn", "4c", 0.25, 0.25, 0.25], ["Fe", "4d", 0.75, 0.75, 0.75], ["Si", "4b", 0.5, 0.5, 0.5]], "relaxed_in": "r²SCAN", "starting_structure": "a calculated one from the Open Quantum Materials Database"}, "values": {"band_gap_eV": 1.28, "gap_type": "indirect", "valence_top_at": "Γ", "conduction_bottom_at": "X", "least_direct_gap_eV": 1.74, "least_direct_gap_at": "X", "band_gap_with_spin_orbit_eV": 1.2, "least_direct_gap_with_spin_orbit_eV": 1.57}, "ground_state": {"method": "r²SCAN", "program": "dft", "energy_above_hull_meV_per_atom": 126, "band_gap_eV": 0.52, "band_gap_with_spin_orbit_eV": 0.49, "magnetic_order": "none"}, "run_times": {"this_property": ["HSE06 single point with band energies (4 atoms, 7×7×7 k-mesh, bands at 2 k-points): 10 s on 16 vCPUs (AMD EPYC).", "HSE06 single point (4 atoms, 4×4×4 k-mesh): 4 s on 16 vCPUs (AMD EPYC).", "HSE06+SOC single point (4 atoms, 4×4×4 k-mesh): 14 s on 16 vCPUs (AMD EPYC).", "Together these used 7.5 vCPU-minutes."]}}